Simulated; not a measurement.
{"formula": "Ba2Pd4AgSb3", "space_group": "P-4m2", "property": "surface energy and work function", "of": {"face": "(1 0 0)", "terminations": ["BaPd2Sb2, with BaPd2AgSb at 2.37 Å beneath it as cut", "BaPd2AgSb, with BaPd2Sb2 at 2.37 Å beneath it as cut"]}, "method": {"name": "r²SCAN on a slab", "program": "dft", "known_error": "In our r²SCAN tests, work functions were 0.2 eV too low on average and up to 0.7 (37 faces of 16 crystals), and five elements' mean surface energies within 21% of measurement; compounds' are untested."}, "notes": ["The surface stress is rough: in our test on one face of a metal, it went from 0.8 to 1.9 N/m with the mesh and the thickness.", "The cut breaks 11.9 Ba–Pd (3.58 to 3.60 Å), 9.9 Ba–Sb (3.56 to 3.62 Å), 5.9 Pd–Sb (2.71 to 2.72 Å), 4.0 Ag–Sb (3.35 Å), 2.0 Ba–Ag (3.56 Å) and 2.0 Pd–Ag (2.72 Å) bonds per nm², besides 4.0 Pd–Pd (3.35 Å) contacts, for the two new faces together.", "The slab's two sides differ, so its energy and stress are their means, and any pair of numbers is in the order of the terminations.", "The slab is bare and stoichiometric. A learned potential (PET-OMat) chose its cut and starting positions, from which r²SCAN relaxed it, with its middle held. A reconstruction may have been missed, and no other thickness was tried.", "The values leave out spin–orbit coupling."], "structure": {"cell": {"a": 4.735, "c": 10.688}, "sites": [["Ba", "2g", 0, 0.5, 0.2516], ["Pd", "1a", 0, 0, 0], ["Pd", "1b", 0.5, 0.5, 0], ["Pd", "2g", 0, 0.5, 0.6256], ["Ag", "1c", 0.5, 0.5, 0.5], ["Sb", "1d", 0, 0, 0.5], ["Sb", "2g", 0, 0.5, 0.8763]], "relaxed_in": "r²SCAN", "starting_structure": "a calculated one from the Alexandria database", "slab": {"atoms": 30, "thickness_A": 14.2, "surface_cell": {"a": 4.74, "b": 10.69, "gamma": 90.0}}}, "values": {"mean_surface_energy_J_per_m2": 0.79, "work_function_eV": [3.87, 3.48], "mean_tensile_surface_stress_averaged_over_directions_N_per_m": 0.9, "outer_atoms_move_out_from_slab_middle_A": [{"Ba": 0.07, "Pd": {"least": -0.35, "greatest": -0.02}, "Sb": {"least": -0.02, "greatest": 0.14}}, {"Ba": -0.08, "Pd": -0.34, "Ag": -0.01, "Sb": 0.22}]}, "ground_state": {"method": "r²SCAN", "program": "dft", "energy_above_hull_meV_per_atom": 0, "magnetic_order": "none"}, "run_times": {"this_property": ["The learned potential PET-OMat, first guess at the structure, which DFT may not use (10 atoms): 7 s on 4 vCPUs (AMD EPYC).", "The learned potential PET-OMat, screening and relaxations of candidate slabs, 3 runs (at most 112 atoms): from 27 s (1 face) to 3.6 min (13 faces) on 16 vCPUs, summing to 4.8 min.", "r²SCAN relaxation in a fixed cell, 4 runs (cell with vacuum): from 38 s (10 atoms, 64 k-points, 4 steps) to 3.8 min (40 atoms, 18 k-points, 7 steps) on 16 vCPUs (Intel Xeon), summing to 7.6 min.", "r²SCAN single point, 7 runs: from 25 s (10 atoms, 1,008 k-points) to 3.2 min (30 atoms, 72 k-points, cell with vacuum) on 16 vCPUs, summing to 10 min.", "r²SCAN single point (10 atoms, 144 k-points, cell with vacuum): 2.0 min on 4 vCPUs (Intel Xeon).", "Together these used 6.2 vCPU-hours.", "These runs were for 4 cuts of its faces together."]}}